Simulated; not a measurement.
{"fragment": "SiH2Cl2", "formula": "SiH2Cl2", "covered_by": "Cl*, 10 in the cell, or 8.0 a nm²", "face": "tetragonal WSi₂(112)", "about": "Part of a network of reactions for the thermal atomic layer deposition of WSi2 on itself. The slab was cut from the crystal at rev-vdW-DF2's lattice (a = 3.226, c = 7.858 Å), and is 8.4 Å thick, with its lowest 57% of atoms held and Si outermost. In rev-vdW-DF2 it had the lowest surface energy of 19 endings of 9 low-index faces that aren't polar, each in its smallest cell, at chemical potentials midway between those of the film's equilibria with its two neighbouring solids. In rev-vdW-DF2's tests of this slab with Cl, CO and an adatom, a finer k-mesh than the energies' moved an energy of adsorption by up to 0.005 eV (0.3%), a wider cell (where the site was the same) by 0.04 eV (2.4%), and more held layers by 0.09 eV (5.5%), where the percentages are of those energies' mean size. Its outer atoms shift off their symmetric places, in patterns that lie within 0.02 eV a cell of one another. The film is taken to be this form of the crystal, though it may grow in another, or be amorphous.", "method": "Plane-wave PAW DFT in our DFT code. rev-vdW-DF2 made the structures and vibrations, from starts that learned potentials proposed, and r²SCAN+rVV10, optB88-vdW and RPBE are single points on those structures. optB88-vdW is close kin to rev-vdW-DF2, so their agreement shows little. RPBE has no dispersion, so it binds large fragments too weakly, to the slab and to each other. A star marks what is adsorbed. Energies are electronic, with no zero-point energy unless they say so. PET-MAD ran with D3 dispersion. The slab is W24Si60, with its lowest 48 atoms held, in a cell of 1.24 nm² by 27.5 Å, with a dipole correction. Its k-mesh is 2×2 shifted for structures and 3×3 for energies, which are extrapolated from a Gaussian smearing of 0.2 eV. Each energy had a search for lower electronic states. rev-vdW-DF2's also tested for a magnet, and the other methods have spin only where it found one. In a bond or a structure the slab's atoms are marked (s) and the layer's (l), and z is from the slab's highest atom under the layer alone. Atoms count as bonded within 1.22 times the sum of their covalent radii plus 0.1 Å, and hollows of different stacking aren't told apart. Wavenumbers are with the slab held still, so by the reduced mass the stretch of a bond to one of its atoms is too low, by up to about half where that atom is much the lighter. The layer is held still too, so the stretch of a heavy atom's bond to one of its light atoms can be several times too low. The layer's copies are spectators, and whatever the equation names is added to them. Every structure has that same count, which stay whole on the slab but are arranged anew, and its energy is taken against the layer alone, as its own search arranged it, which needn't be the lowest way. What is added can squeeze the spectators into the rest of a small cell, which can cost more than on a wide face at this coverage. Only a metal atom that is added, bare or in a complex, may bond to spectators, and not if one of its ligands is their like. Any other bond to one counts as another species, and so as another step. Whether such a layer would form, or last at a process's temperature, isn't tested here.", "the_layer_alone_in_rev-vdW-DF2": {"copies_by_their_bonds": {"Cl to 1 Si": 9, "Cl to 1 Si and 1 W": 1}, "it_rebuilds_the_face": "It moves atoms of the slab by up to about 1.8 Å."}, "known_errors": ["Against 9 binding energies of H, O and small molecules on Ru, Rh and Ir, derived from measurements, the mean absolute error was 0.33 eV (29% of the mean size) in rev-vdW-DF2, 0.49 (43%) in r²SCAN+rVV10, 0.33 (29%) in optB88-vdW and 0.29 (25%) in RPBE. In rev-vdW-DF2, all of them were too strong. RPBE's error is mostly that of NH₃ and two alkanes, which it binds too weakly or not at all. In rev-vdW-DF2, 7 differences between them of over 0.2 eV (0.61 on average) were 25% off, and 100% had the right sign. So rev-vdW-DF2 missed our pass mark (0.2 eV and 25%, with differences under 50% off and 85% right in sign). Trends between faces are barely tested. No measured case had a halogen, a precursor or a large ligand, or was on Mo or a compound.", "That check is of clean faces. Among spectators only two values were checked, water's binding among O on Ru and CO's barrier to burning among O on Rh (with 0.44 of a layer, against the measured 0.5), and the mean absolute error was 0.18 eV (20% of the mean size) in rev-vdW-DF2, 0.33 (37%) in r²SCAN+rVV10, 0.18 (21%) in optB88-vdW and 0.27 (30%) in RPBE. These are too few for a pass.", "A lower arrangement may exist. A fragment that is no step's reactant has seldom had such a start.", "Of 161 random states and tops on covered faces, a search twice as long from another seed found one lower by over 0.1 eV for 29 (18%), by 1.12 eV at most, and only a higher one for 25. It found one for 1 of the 2 that had none.", "In 14 random cases with no spin in the narrower cells, VASP's r²SCAN+rVV10 gave the saddles' heights over their two ends within 0.008 eV of this program's on average (1.0% of their mean size), and 0.04 eV at worst."], "search": "The learned potential PET-MAD relaxed 112 starts, and then 96 changes to the lowest. The starts brought the free molecule down onto the layer or into a hole in it, or took its poses from the clean face, so a lower form may lie behind a barrier. Some were set aside, as one of the slab's atoms left its site (1 start). Another learned potential relaxed the lowest again. DFT relaxed 4 of the proposed structures.", "reaction": "SiH2Cl2(g) → SiH2Cl2*", "its_energy_eV": {"covered": {"rev-vdW-DF2": -0.33, "r²SCAN+rVV10": -0.34, "optB88-vdW": -0.45, "RPBE": 0.22, "range": "0.67 eV, 200% of their mean size (0.12 eV without RPBE)", "signs": "differ, but only by RPBE's"}, "clean": {"rev-vdW-DF2": -0.38, "r²SCAN+rVV10": -0.39, "optB88-vdW": -0.46, "RPBE": 0.18}}, "rise_from_the_clean_face_eV": {"rev-vdW-DF2": 0.05, "r²SCAN+rVV10": 0.05, "optB88-vdW": 0.0, "RPBE": 0.04, "range": "0.05 eV, of values near zero (0.05 eV without RPBE)", "signs": "too near zero to tell"}, "in_rev-vdW-DF2": {"bonded": "it lies clear of the slab", "bonded_on_the_clean_face": "no bond to the slab", "bonds_to_the_slab_Å": "none, and the nearest contact is 3.63 Å", "own_bonds_Å": {"Cl1–Si2": 2.06, "Si2–H3": 1.48, "Si2–H4": 1.48, "Si2–Cl5": 2.06}, "bader_charge_e": 0.01, "bader_charges_e": {"Cl1": -0.74, "Si2": 2.75, "H3": -0.63, "H4": -0.63, "Cl5": -0.74}, "work_function_eV": {"the_layer_alone": 5.64, "with_it": 5.76}, "wavenumbers_cm-1": "19 21 27 41 53 105 179 497 551 585 690 835 914 2197 2218", "to_the_nearest_spectators_Å": ["Cl1–Cl(l) 3.50", "Cl5–Cl(l) 3.78", "Si2–Cl(l) 3.86"], "structure_Å": "Cl1 0.00 0.00 3.52; Si2 -0.50 1.97 3.18; H3 -1.81 2.24 3.81; H4 -0.49 2.20 1.72; Cl5 0.91 3.19 4.04; Cl(l) 0.75 0.04 0.10; Cl(l) 3.11 2.47 1.05; Cl(l) -3.64 2.79 1.09"}, "notes_on_the_results": {"doubts": ["SiH2Cl2*, with the layer, moves an atom of the slab by about 1.8 Å, so it doesn't simply lie on the face as that was cut."]}, "run_times": ["a search for a fragment's layers with the learned potential PET-MAD (102 atoms): 2,910 s on 16 vCPUs (AMD EPYC).", "anneals by molecular dynamics, and relaxations with a learned potential, and not DFT (94 atoms): 142 s on one shared H100.", "relaxations with a learned potential, and not DFT, 2 runs (94 to 99 atoms): 2 s each on one shared H100.", "rev-vdW-DF2 relaxation of a slab in our DFT code, 9 runs (94 to 99 atoms): 66 to 322 s each on 16 vCPUs (AMD EPYC, Intel Xeon).", "rev-vdW-DF2 single point on a slab in our DFT code, with a search for lower electronic states, 6 runs (94 to 99 atoms): 33 to 658 s each on 16 vCPUs (AMD EPYC, Intel Xeon).", "a search for a fragment's poses with the learned potential PET-MAD (89 atoms): 483 s on 16 vCPUs (AMD EPYC).", "a search for a fragment's poses among spectators with the learned potential PET-MAD (99 atoms): 1,102 s on 16 vCPUs (Intel Xeon).", "r²SCAN+rVV10 single point on a slab in our DFT code, with a search for lower electronic states, 3 runs (94 to 99 atoms): 98 to 134 s each on 16 vCPUs (AMD EPYC).", "optB88-vdW single point on a slab in our DFT code, with a search for lower electronic states, 3 runs (94 to 99 atoms): 36 to 116 s each on 16 vCPUs (AMD EPYC, Intel Xeon).", "RPBE single point on a slab in our DFT code, with a search for lower electronic states, 3 runs (94 to 99 atoms): 33 to 97 s each on 16 vCPUs (AMD EPYC, Intel Xeon).", "rev-vdW-DF2 force constants of an adsorbate by finite differences in our DFT code (99 atoms): 367 s on 16 vCPUs (AMD EPYC)."]}